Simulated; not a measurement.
{"formula": "GaAl11", "space_group": "P6/mmm", "property": "Bader charges", "method": {"name": "r²SCAN, with Bader's analysis of the density", "program": "our DFT code", "known_error": "In our tests on over 100 crystals, our DFT code's and VASP's mean charges of an element differed by 0.01 e in the median, and by about 0.3 e at most, in perchlorates, where our DFT code's match a calculation with all the electrons."}, "notes": ["Sites are numbered by element in the order of the structure's list, and are given only where an element's atoms differ by 0.05 e or more.", "A Bader charge is not an oxidation state: in a salt it's usually smaller, and in an alloy it also counts how the atoms share the space.", "Our own script averages the atoms' charges, and gives any maximum of the density on a bond between two like atoms of a non-metal or metalloid to those atoms.", "Electrons between the atoms, as in an electride, count as an atom's unless the density has a maximum there."], "structure": {"cell": {"a": 9.01, "c": 2.827}, "sites": [["Ga", "1a", 0, 0, 0], ["Al", "2c", "1/3", "2/3", 0], ["Al", "3f", 0.5, 0, 0], ["Al", "6m", 0.1758, 0.3516, 0.5]], "relaxed_in": "r²SCAN", "starting_structure": "a calculated one from the Alexandria database"}, "values": {"mean_charges_e": {"Ga": -0.25, "Al": 0.02}, "charges_of_unlike_sites_e": {"Al1": -0.26, "Al2": 0.02, "Al3": 0.12}, "mean_basin_volumes_Å3": {"Ga": 19.6, "Al": 16.3}}, "ground_state": {"method": "r²SCAN", "program": "our DFT code", "energy_above_hull_meV_per_atom": 117, "magnetic_order": "none"}, "run_times": {"this_property": ["Our DFT code, r²SCAN single point with Bader charges (12 atoms, 612 k-points): 52 s on 4 vCPUs (Intel Xeon)."]}}